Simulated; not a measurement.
{"material": "amorphous SiO₂/largely crystalline HfO₂ with an oxide layer of 75% V and 25% Sr", "family": "dipole layers between amorphous silica and largely crystalline hafnia", "design": {"dopant": "V", "codopant": "Sr", "share": 25}, "added_cations_1e14_per_cm2": {"Sr": 1.81, "V": 5.44}, "method": "Learned potentials made this structure. NEP89 quenched the two films, and PET-MAD relaxed them, and then, with every mass set to 25 u, melted the middle of the stack at 5000 K, held it at 3200 K for 4.5 ps, cooled it to 1400 K in 9 ps and then to 100 K, and relaxed it. r²SCAN at 500 eV (PAW, Γ point, dipole correction) then relaxed it for up to 12 steps, towards 0.12 eV/Å. Atoms tagged 0 stayed where the potentials put them, and those tagged 2 moved as one body. The undoped stacks' and crystalline oxides' values were calculated beforehand in the DFT code, with the same PAW files. A threshold shift is the vacuum step of a blank, which is the same stack with a layer of HfO₂, less this stack's.", "check_against_measurements": "This method missed its check: for six elements, differences between mean shifts were 0.32 V off, where 0.25 was allowed and predicting no change gives 0.44. That supports a large change's direction, and not its size. The other quantities are unchecked. Measured with Sr alone, in other stacks: the most negative of five caps of unknown dose (Kirsch et al., Applied Physics Letters, 2008), whose shifts were 0.25 to 0.6 V in size (Sivasubramani et al., VLSI Symposium 2007). No measured shift was compared for V.", "limits": "There is no silicon channel, gate metal or fixed charge, and the layer was put at the interface by hand. The potentials have no explicit long-range electrostatics. PET-MAD's energies favour large dipoles more than r²SCAN's do, so it probably exaggerates differences between layers. The slab's free faces can set its gap. The melt's height is fixed by an assumed volume for each oxide, which the added thickness mostly repeats.", "note": "This is one small glass. Its step scatters from glass to glass by 0.6 to 1.2 V, depending on the layer, so only the mean of many is a prediction. A state's shares are as the DFT code divides it among the atoms, and another division would give other shares.", "zero_of_the_shifts": "The blank only adds HfO₂ to HfO₂, which should shift nothing, yet its vacuum step lies 0.26 ± 0.05 V from that of the stack with no layer, for an unknown cause. So the zero of these shifts is unsure by about that much, and those from the blank were mostly more negative than the measured ones.", "threshold_shift_of_all_cells_V": {"mean": -0.378, "standard_error": 0.071, "cells": 126, "mean_from_the_stack_with_no_layer": -0.111}, "r2SCAN": {"vacuum_step_hafnia_less_silica_eV": -0.678, "slab_gap_eV": 1.923, "highest_filled_state_shares": {"O": 0.96, "Si": 0.0, "Hf": 0.04, "V": 0.0, "Sr": 0.0}, "lowest_empty_state_shares": {"O": 0.23, "Si": 0.0, "Hf": 0.03, "V": 0.74, "Sr": 0.0}, "threshold_shift_V": -0.737, "largest_force_left_eV_per_angstrom": 0.103, "dopants": {"Sr": {"effective_coordination_number": 5.94, "oxygen_bond_angstrom": 2.602, "share_of_its_oxygens_on_Si": 0.38, "share_of_its_oxygens_on_Hf": 0.31}, "V": {"effective_coordination_number": 3.95, "oxygen_bond_angstrom": 1.73, "share_of_its_oxygens_on_Si": 0.13, "share_of_its_oxygens_on_Hf": 0.65}}, "Si_O_Si_bridges": 46, "oxygens_on_one_Si": 4, "O_O_bonds": 0}, "structure_from_the_learned_potentials": {"cell_angstrom": [10.5, 10.5, 30.0], "elements": "O O O O O Si Si O Si Si Si O Si Si O O O Si O Si Si O O Si Si Si O O O O O Si O O O O O O O O Si O O O Si O O O O O O O O Si O O O Si Si O Si Si Si O Si O Si O O O O O Hf O O O Hf O Hf O O O O O O O Hf O O O Hf Hf O O O O Hf O O O O O O Hf Hf O Hf O Hf O O Hf O O Hf Hf O O Hf O Hf O Hf O Hf O Hf O O Hf O Hf O O Hf O O O O O O O Hf Hf V V V O V O O O O V O O O O O O O O Sr O Sr O V O O", "tags": "1010110000001111001011010011000100110011101000010101110010110100101101102112222212121122122122212121111111122221112221122112111222121212212112111111111111111111111111111", "positions_angstrom": [[9.923, 7.249, 10.702], [6.463, 9.793, 5.333], [8.509, 5.853, 12.401], [7.145, 3.904, 5.714], [2.0, 2.917, 18.571], [9.255, 0.757, 9.053], [5.062, 9.721, 6.171], [4.737, 3.018, 6.257], [2.286, 0.317, 6.25], [1.471, 7.931, 7.519], [6.609, 5.971, 8.606], [3.157, 4.156, 7.987], [3.176, 6.518, 11.193], [9.889, 5.783, 11.463], [1.227, 8.229, 9.11], [3.519, 5.315, 12.246], [5.326, 6.929, 8.231], [5.747, 4.28, 6.448], [2.439, 7.628, 12.057], [3.699, 2.698, 7.446], [0.109, 8.639, 10.219], [5.044, 3.528, 10.901], [3.79, 0.089, 5.614], [4.794, 4.306, 12.301], [8.681, 3.822, 6.282], [6.807, 9.943, 8.6], [9.617, 9.803, 9.674], [4.531, 7.246, 10.685], [4.597, 8.189, 6.061], [6.177, 4.528, 7.999], [0.676, 4.201, 8.625], [4.061, 2.416, 10.204], [8.748, 3.639, 7.901], [8.982, 10.395, 5.394], [0.565, 5.367, 12.406], [6.89, 5.844, 10.176], [1.889, 9.407, 6.962], [8.011, 6.479, 7.885], [9.746, 2.122, 9.795], [7.611, 0.78, 9.05], [2.157, 4.355, 9.239], [4.516, 2.015, 8.665], [9.612, 7.297, 15.552], [9.978, 0.842, 7.61], [9.97, 1.032, 5.994], [5.452, 10.163, 7.71], [8.366, 7.775, 5.571], [2.569, 3.109, 10.218], [2.732, 6.909, 7.267], [0.73, 9.417, 11.496], [0.962, 0.732, 5.386], [2.699, 10.182, 13.014], [3.999, 1.176, 11.217], [1.724, 8.942, 12.656], [9.45, 2.54, 5.634], [2.49, 1.681, 7.124], [6.747, 7.684, 12.018], [7.912, 9.303, 5.912], [5.623, 8.383, 11.095], [6.395, 9.031, 9.848], [9.066, 6.73, 6.625], [7.066, 6.139, 11.745], [4.341, 6.862, 6.922], [4.889, 5.607, 6.017], [4.131, 0.229, 12.514], [9.337, 5.275, 5.944], [9.748, 3.642, 9.184], [4.945, 9.464, 12.011], [0.046, 7.358, 6.956], [2.406, 5.786, 9.967], [9.399, 4.672, 10.361], [7.828, 9.237, 7.545], [9.61, 9.356, 23.127], [9.823, 5.83, 21.074], [5.13, 2.651, 18.445], [0.223, 0.606, 22.848], [6.942, 7.605, 24.218], [5.79, 2.356, 24.657], [4.351, 2.354, 23.138], [2.982, 9.347, 24.6], [0.199, 1.699, 17.139], [0.538, 5.856, 24.663], [9.217, 2.268, 20.91], [5.791, 5.859, 24.657], [2.722, 4.027, 16.473], [6.834, 3.615, 20.25], [6.942, 4.106, 24.223], [2.981, 5.85, 24.611], [0.942, 0.196, 19.5], [0.224, 4.104, 22.851], [9.608, 2.356, 23.13], [9.611, 7.586, 20.132], [2.945, 0.604, 22.652], [5.471, 4.104, 22.842], [2.982, 2.346, 24.616], [5.706, 0.039, 17.432], [9.609, 5.856, 23.126], [4.161, 2.343, 20.956], [0.539, 2.353, 24.667], [3.609, 0.9, 15.954], [1.282, 2.276, 20.922], [0.967, 8.459, 13.989], [2.322, 9.047, 16.27], [0.164, 2.077, 19.256], [6.821, 1.874, 17.421], [7.048, 3.175, 13.883], [4.918, 9.633, 19.16], [5.472, 7.602, 22.832], [4.353, 5.852, 23.137], [2.948, 7.592, 22.652], [8.229, 2.359, 24.595], [2.928, 7.204, 20.381], [1.056, 8.06, 19.869], [2.294, 5.708, 19.23], [1.69, 7.601, 24.237], [1.689, 4.101, 24.243], [8.198, 4.106, 22.638], [7.584, 6.5, 16.949], [1.32, 4.797, 17.806], [8.198, 0.61, 22.638], [6.939, 0.606, 24.221], [10.497, 4.387, 16.128], [2.658, 1.001, 20.653], [8.23, 9.356, 24.588], [8.679, 4.259, 20.469], [8.323, 1.304, 18.679], [1.764, 9.356, 18.287], [2.946, 4.093, 22.659], [0.54, 9.353, 24.664], [4.355, 9.352, 23.129], [4.356, 5.82, 20.96], [1.691, 0.602, 24.239], [6.303, 0.01, 20.24], [0.226, 7.606, 22.843], [4.978, 4.001, 20.12], [5.791, 9.356, 24.651], [8.23, 5.86, 24.59], [9.266, 9.391, 20.969], [8.2, 7.604, 22.636], [3.831, 9.376, 20.929], [1.654, 6.492, 16.069], [5.469, 0.606, 22.836], [3.497, 2.408, 17.283], [8.123, 0.472, 20.525], [5.741, 2.477, 14.494], [9.237, 7.447, 17.234], [9.891, 2.744, 16.053], [4.981, 0.837, 13.755], [5.085, 10.483, 15.671], [6.626, 1.035, 15.467], [7.815, 6.086, 19.687], [0.147, 8.77, 17.128], [3.378, 8.215, 18.702], [6.657, 6.464, 18.459], [5.396, 3.131, 16.036], [10.165, 2.384, 14.497], [3.31, 0.417, 18.669], [8.611, 8.453, 18.517], [4.387, 3.344, 13.528], [10.046, 3.99, 18.957], [6.07, 5.234, 12.638], [5.482, 5.289, 18.448], [1.823, 4.477, 14.178], [8.179, 3.03, 16.473], [8.272, 5.208, 14.874], [10.174, 6.428, 18.193], [1.107, 8.028, 15.695], [5.001, 8.962, 15.243], [5.96, 7.927, 18.86]]}, "structure_after_r2SCAN": {"cell_angstrom": [10.5, 10.5, 30.0], "elements": "O O O O O Si Si O Si Si Si O Si Si O O O Si O Si Si O O Si Si Si O O O O O Si O O O O O O O O Si O O O Si O O O O O O O O Si O O O Si Si O Si Si Si O Si O Si O O O O O Hf O O O Hf O Hf O O O O O O O Hf O O O Hf Hf O O O O Hf O O O O O O Hf Hf O Hf O Hf O O Hf O O Hf Hf O O Hf O Hf O Hf O Hf O Hf O O Hf O Hf O O Hf O O O O O O O Hf Hf V V V O V O O O O V O O O O O O O O Sr O Sr O V O O", "tags": "1010110000001111001011010011000100110011101000010101110010110100101101102112222212121122122122212121111111122221112221122112111222121212212112111111111111111111111111111", "positions_angstrom": [[9.912, 7.236, 10.689], [6.463, 9.793, 5.333], [8.516, 5.841, 12.395], [7.145, 3.904, 5.714], [1.944, 2.816, 18.573], [9.257, 0.753, 9.056], [5.062, 9.721, 6.171], [4.737, 3.018, 6.257], [2.286, 0.317, 6.25], [1.471, 7.931, 7.519], [6.609, 5.971, 8.606], [3.157, 4.156, 7.987], [3.177, 6.501, 11.199], [9.887, 5.771, 11.449], [1.224, 8.229, 9.108], [3.528, 5.299, 12.247], [5.326, 6.929, 8.231], [5.747, 4.28, 6.448], [2.427, 7.615, 12.043], [3.699, 2.698, 7.446], [0.099, 8.629, 10.216], [5.035, 3.507, 10.901], [3.79, 0.089, 5.614], [4.796, 4.283, 12.308], [8.681, 3.822, 6.282], [6.807, 9.943, 8.6], [9.614, 9.796, 9.663], [4.531, 7.229, 10.683], [4.597, 8.189, 6.061], [6.177, 4.528, 7.999], [0.676, 4.201, 8.625], [4.049, 2.401, 10.206], [8.748, 3.639, 7.901], [8.982, 10.395, 5.394], [0.576, 5.344, 12.371], [6.892, 5.84, 10.173], [1.889, 9.407, 6.962], [8.011, 6.479, 7.885], [9.757, 2.116, 9.792], [7.612, 0.78, 9.047], [2.157, 4.348, 9.238], [4.516, 2.015, 8.665], [9.553, 7.22, 15.533], [9.978, 0.842, 7.61], [9.97, 1.032, 5.994], [5.452, 10.163, 7.71], [8.366, 7.775, 5.571], [2.558, 3.092, 10.206], [2.732, 6.909, 7.267], [0.709, 9.398, 11.5], [0.962, 0.732, 5.386], [2.675, 10.148, 13.009], [3.962, 1.158, 11.213], [1.695, 8.909, 12.662], [9.45, 2.54, 5.634], [2.49, 1.681, 7.124], [6.742, 7.667, 12.019], [7.912, 9.303, 5.912], [5.623, 8.366, 11.088], [6.402, 9.019, 9.842], [9.066, 6.73, 6.625], [7.069, 6.123, 11.745], [4.341, 6.862, 6.922], [4.889, 5.607, 6.017], [4.101, 0.196, 12.502], [9.337, 5.275, 5.944], [9.749, 3.635, 9.181], [4.941, 9.455, 11.988], [0.046, 7.358, 6.956], [2.416, 5.774, 9.964], [9.384, 4.662, 10.352], [7.828, 9.237, 7.545], [9.543, 9.243, 23.114], [9.763, 5.722, 21.058], [5.062, 2.563, 18.425], [0.156, 0.493, 22.835], [6.874, 7.492, 24.205], [5.723, 2.243, 24.644], [4.284, 2.241, 23.125], [2.915, 9.234, 24.587], [0.18, 1.607, 17.106], [0.471, 5.743, 24.65], [9.161, 2.159, 20.895], [5.724, 5.746, 24.644], [2.658, 3.91, 16.456], [6.774, 3.505, 20.229], [6.875, 3.994, 24.21], [2.914, 5.738, 24.598], [0.879, 0.098, 19.472], [0.156, 3.991, 22.838], [9.54, 2.243, 23.117], [9.548, 7.474, 20.12], [2.878, 0.491, 22.639], [5.403, 3.991, 22.828], [2.915, 2.233, 24.603], [5.659, -0.037, 17.418], [9.542, 5.743, 23.113], [4.102, 2.226, 20.944], [0.471, 2.24, 24.654], [3.55, 0.788, 15.948], [1.218, 2.166, 20.913], [0.921, 8.414, 13.98], [2.258, 8.938, 16.276], [0.102, 1.972, 19.246], [6.771, 1.782, 17.42], [7.049, 3.097, 13.864], [4.867, 9.536, 19.148], [5.405, 7.489, 22.819], [4.286, 5.739, 23.124], [2.881, 7.479, 22.639], [8.162, 2.247, 24.582], [2.867, 7.101, 20.368], [0.996, 7.958, 19.864], [2.231, 5.621, 19.182], [1.623, 7.488, 24.224], [1.622, 3.988, 24.23], [8.131, 3.993, 22.625], [7.549, 6.358, 16.937], [1.252, 4.687, 17.794], [8.131, 0.497, 22.625], [6.872, 0.494, 24.208], [10.441, 4.291, 16.094], [2.593, 0.892, 20.648], [8.162, 9.244, 24.575], [8.618, 4.148, 20.464], [8.269, 1.198, 18.664], [1.711, 9.24, 18.281], [2.879, 3.981, 22.646], [0.472, 9.241, 24.651], [4.288, 9.239, 23.116], [4.287, 5.708, 20.944], [1.624, 0.489, 24.226], [6.247, -0.09, 20.23], [0.159, 7.494, 22.83], [4.915, 3.892, 20.114], [5.723, 9.243, 24.638], [8.163, 5.747, 24.577], [9.206, 9.281, 20.947], [8.133, 7.491, 22.623], [3.778, 9.262, 20.917], [1.588, 6.392, 16.028], [5.401, 0.493, 22.823], [3.423, 2.295, 17.284], [8.065, 0.364, 20.517], [5.739, 2.408, 14.488], [9.187, 7.331, 17.226], [9.858, 2.635, 16.017], [4.936, 0.801, 13.751], [5.042, 10.42, 15.658], [6.602, 0.953, 15.454], [7.749, 5.987, 19.69], [0.091, 8.652, 17.134], [3.333, 8.109, 18.698], [6.609, 6.365, 18.445], [5.367, 3.054, 16.019], [10.163, 2.284, 14.461], [3.258, 0.31, 18.658], [8.532, 8.324, 18.501], [4.392, 3.312, 13.524], [9.97, 3.879, 18.936], [6.087, 5.197, 12.633], [5.431, 5.197, 18.457], [1.78, 4.37, 14.165], [8.147, 2.905, 16.442], [8.235, 5.122, 14.864], [10.115, 6.305, 18.186], [1.036, 7.931, 15.681], [4.945, 8.903, 15.211], [5.914, 7.849, 18.797]]}, "run_times": ["melt and quench of 2 cells with the learned potential PET-MAD, 64 runs (169 atoms): 2,301 to 7,429 s each on 4 vCPUs (AMD EPYC, Intel Xeon).", "r²SCAN relaxation, 128 runs (169 atoms): 111 to 795 s each on 16 vCPUs (AMD EPYC, Intel Xeon).", "HSE06 single point, 4 runs (169 atoms): 723 to 1,147 s each on 16 vCPUs (AMD EPYC, Intel Xeon)."]}